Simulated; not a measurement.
{"formula": "RbGdCdS3", "space_group": "Cmcm", "property": "effective masses", "method": {"name": "r²SCAN+rVV10 without spin–orbit coupling or phonons, as the bare bands' conductivity masses, averaged over each edge's carriers at 300 K", "program": "The DFT code and BoltzTraP2 26.3.1"}, "notes": ["A carrier's mass is the harmonic mean over directions.", "The distance to the next band is the least at one k-point, among the states within 0.1 eV of the edge.", "Spin–orbit coupling on its heavy atoms can change the masses markedly.", "The moments are held in their order, which a real crystal may have lost at 300 K. Another order, even of nearly the same energy, can halve or double a heavy mass.", "Values are capped at 50 mₑ. A heavier mass is only rough, and the interpolation's noise can make it far too light.", "The remaining notes are on the crystal's structure and ground state.", "The gap in r²SCAN+rVV10 is typically 20 to 30% too narrow, by our tests.", "r²SCAN+rVV10 can choose the wrong magnetic order, or give one to a crystal that really has none."], "caution": "Some of these results are doubtful; see the notes after them.", "structure": {"cell": {"a": 4.136, "b": 14.574, "c": 10.766}, "sites": [["Rb", "4c", 0, 0.2598, 0.25], ["Gd", "4a", 0, 0, 0], ["Cd", "4c", 0, 0.5428, 0.25], ["S", "4c", 0, 0.9386, 0.25], ["S", "8f", 0, 0.3757, 0.5485]], "relaxed_in": "r²SCAN+rVV10", "starting_structure": "a calculated one from the Alexandria database"}, "values": {"electron_mass_mₑ": 19, "electron_masses_by_direction_mₑ": {"along c": 11, "along a": 17, "along b": "over 50"}, "electron_density_of_states_mass_mₑ": 19, "effective_density_of_conduction_states_at_300_K_per_cm3": 2.1e+21, "distance_to_the_next_conduction_band_of_its_spin_eV": 0.0, "hole_mass_mₑ": 1.7, "hole_masses_by_direction_mₑ": {"along b": 0.88, "along a": 2.3, "along c": 4.4}, "hole_density_of_states_mass_mₑ": 3.0, "effective_density_of_valence_states_at_300_K_per_cm3": 1.3e+20, "distance_to_the_next_valence_band_of_its_spin_eV": 0.0}, "ground_state": {"method": "r²SCAN+rVV10", "program": "dft", "energy_above_hull_meV_per_atom": 40, "magnetic_order": "antiferromagnetic"}, "notes_on_the_results": {"notes": ["Electrons: 10.7 mₑ along c, 17.1 along a and 210 along b, with a harmonic mean of 19.2. Their density-of-states mass, with all bands and valleys, is 19.2 mₑ. Two bands of one spin meet at the edge, to within 5 meV.", "HSE06 puts a band edge in another valley, so the masses may differ from these.", "The magnetic cell is twice as large as the crystal's primitive cell. That folds the bands, so the next band can be the same one, brought from another wavevector."], "on_the_method": {"known_error": "We have no test on magnets or on bands as narrow as its electrons', whose masses depend strongly on the functional, and whose real carriers often hop as small polarons."}}, "run_times": {"this_property": ["r²SCAN+rVV10 single point with band energies, 9 runs (24 atoms, 72 k-points, spin-polarised): from 37 s (bands at 1 k-point) to 4.5 min (bands at 160 k-points) on 16 vCPUs (Intel Xeon), summing to 23 min.", "BoltzTraP2, band interpolation and Boltzmann transport (24 atoms, 46 bands, 731 irreducible k-points): 23 s on 4 vCPUs (AMD EPYC).", "Together these used 6.3 vCPU-hours."]}}